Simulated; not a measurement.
{"guest": "Zr", "face": "RuAl(110)", "about": "Zr in place of Al, from the face inwards. That bears on whether it gathers at the face of a growing film of RuAl, or is buried in it. The face was cut from the crystal with a = 2.99 Å, with Al and Ru outermost. In r²SCAN+rVV10 a thinner clean slab has a lower magnetic state, which isn't used.", "method": "Plane-wave PAW DFT in VASP 6.6.1, with its usual datasets at 450 eV. rev-vdW-DF2 made the structures, from the proposals of the learned potential PET-MAD. RPBE, BEEF-vdW and r²SCAN+rVV10 are single points on those, with all lengths scaled to each one's own lattice. The face is an ideal one, in a small cell with no other defect, and energies are electronic unless they say otherwise. The slab is Al36Ru36, 10.6 Å thick with its lowest 24 atoms held, in a cell of 0.76 nm² by 24.1 Å. Its k-mesh is 3×3 for structures and 4×4 shifted for energies, which are extrapolated from a Gaussian smearing of 0.2 eV, and have a dipole correction. The slab's runs have no spin, and each state was tested for a magnet from one start in rev-vdW-DF2. Against rev-vdW-DF2's, lengths are +1.0% in RPBE, +0.6% in BEEF-vdW, -0.4% in r²SCAN+rVV10. The guest is counted from solid Zr, and the atom that it replaces from solid Al, which needn't be in equilibrium with this compound.", "search": "One Al atom was replaced in each of 3 of its planes. At each site, PET-MAD relaxed 32 starts up to 1.5 Å off the site, and DFT the lowest one or two that stayed within 2.4 Å of it and left the other atoms on theirs. Any structure in which whole planes of the film had slid was set aside, even if lower, since these values are for the unfaulted film. The guest may be lower between the atoms, on top of the face, or where a neighbour has filled the site, none of which is sought here, and nor is any barrier.", "known_errors": ["Our check against measurements, mostly quoted ones, had only lone atoms in pure metals, with no halogen and only two on a lattice site. It added the interstitials' zero-point energies. For the deepest H's energy against the enthalpy of solution in the bulk, in 14 cases (H), rev-vdW-DF2 was off by a mean 0.11 eV (24% of their mean size), and by 21% in the changes between them, which met our mark. The first figure is 42% in RPBE, 52% in BEEF-vdW and 23% in r²SCAN+rVV10. For the face's state against the deepest, beside the enthalpy of segregation, in 15 cases (C, S, Si and H), rev-vdW-DF2 was off by a mean 0.29 eV (23% of their mean size), and by 56% in the changes between them, which missed our mark. The first figure is 25% in RPBE, 25% in BEEF-vdW and 30% in r²SCAN+rVV10. Those on a lattice site were off by 0.70 eV (50%) and 0.75 eV (79%), against measurements that we had marked beforehand as weak.", "In random samples, the differences between a case's states and tops moved by a mean 0.01 eV (1% of their mean size) and at most 0.10 eV, in 174 cases, with two more k-points each way in rev-vdW-DF2. Lone atoms' formation energies then moved by a mean 0.01 eV (1% of their mean size) and at most 0.14 eV, in 171 cases. The Bader charges' grid wasn't tested.", "Our DFT code, a second code with its own datasets, differed on the energies between states and tops by a mean 0.02 eV (1% of their mean size) and at most 0.14 eV, in 122 cases, and in r²SCAN+rVV10 by a mean 0.02 eV (1% of their mean size) and at most 0.15 eV, in 122 cases. It didn't repeat the formation energies.", "On lattice sites, a larger slab moved those differences in rev-vdW-DF2 by a mean 0.11 eV (13% of their mean size) and at most 0.53 eV, in 18 cases, and the formation energies by a mean 0.09 eV (5% of their mean size) and at most 0.59 eV, in 20 cases.", "Between the atoms, a larger slab moved those differences in rev-vdW-DF2 by a mean 0.08 eV (4% of their mean size) and at most 0.37 eV, in 9 cases, and the formation energies by a mean 0.05 eV (4% of their mean size) and at most 0.20 eV, in 9 cases.", "With three times the starts, on the same potential, 1 of 119 states and 1 of 15 tops were new or over 0.05 eV lower."], "sites": [{"site_under_the_outermost_atoms_Å": 0.0, "the_guest_lies": "in the site", "formation_energy_eV": {"rev-vdW-DF2": -0.51, "RPBE": -0.43, "BEEF-vdW": -0.42, "r²SCAN+rVV10": -0.48, "range": "0.09 eV, 20% of their mean size", "signs": "agree"}, "energy_over_that_at_4.2_Å_eV": {"rev-vdW-DF2": -0.41, "RPBE": -0.4, "BEEF-vdW": -0.4, "r²SCAN+rVV10": -0.49, "range": "0.09 eV, 21% of their mean size", "signs": "agree"}, "in_rev-vdW-DF2": {"move_off_the_site_Å": 0.2, "height_over_the_clean_face's_outermost_atoms_Å": 0.2, "nearest_neighbours_Å": {"Ru": [2.65, 2.65, 2.68, 2.68, 2.73, 2.73], "Al": [3.04, 3.04, 3.12, 3.12]}, "bader_charge_e": 1.29, "largest_move_of_a_film_atom_Å": 0.08, "it_and_its_neighbours_Å": "Zr 0.00 0.00 0.20; Ru -1.48 -2.19 -0.02; Ru 1.48 2.19 -0.02; Ru -2.56 0.76 -0.02; Ru 2.56 -0.76 -0.02; Ru 0.50 -1.42 -2.08; Ru -0.50 1.42 -2.08; Al -1.02 2.86 0.05; Al 1.02 -2.86 0.05; Al -1.99 -0.70 -2.10; Al 1.99 0.70 -2.10"}}, {"site_under_the_outermost_atoms_Å": 2.1, "the_guest_lies": "in the site", "formation_energy_eV": {"rev-vdW-DF2": -0.19, "RPBE": -0.13, "BEEF-vdW": -0.12, "r²SCAN+rVV10": -0.11, "range": "0.08 eV, 58% of their mean size", "signs": "agree"}, "energy_over_that_at_4.2_Å_eV": {"rev-vdW-DF2": -0.1, "RPBE": -0.1, "BEEF-vdW": -0.1, "r²SCAN+rVV10": -0.11, "range": "0.01 eV, 10% of their mean size", "signs": "agree"}, "in_rev-vdW-DF2": {"move_off_the_site_Å": 0.08, "height_over_the_clean_face's_outermost_atoms_Å": -2.04, "nearest_neighbours_Å": {"Ru": [2.66, 2.66, 2.66, 2.66, 2.68, 2.68, 2.71, 2.71], "Al": [2.98, 2.98, 2.99, 2.99, 3.03, 3.03]}, "bader_charge_e": 1.43, "largest_move_of_a_film_atom_Å": 0.17, "it_and_its_neighbours_Å": "Zr 0.00 0.00 -2.04; Ru 1.53 2.17 -2.08; Ru -1.53 -2.17 -2.08; Ru -2.56 0.72 -2.08; Ru 2.57 -0.72 -2.08; Ru -0.52 1.49 0.12; Ru 0.52 -1.50 0.12; Ru 0.51 -1.45 -4.27; Ru -0.51 1.45 -4.27; Al 1.00 -2.81 -2.10; Al -1.00 2.81 -2.10; Al -1.98 -0.69 0.09; Al 1.98 0.69 0.09; Al 2.00 0.71 -4.21; Al -2.00 -0.71 -4.21"}}, {"site_under_the_outermost_atoms_Å": 4.2, "the_guest_lies": "in the site", "formation_energy_eV": {"rev-vdW-DF2": -0.1, "RPBE": -0.03, "BEEF-vdW": -0.02, "r²SCAN+rVV10": 0.0, "range": "0.10 eV, of values near zero", "signs": "too near zero to tell"}, "in_rev-vdW-DF2": {"move_off_the_site_Å": 0.02, "height_over_the_clean_face's_outermost_atoms_Å": -4.19, "nearest_neighbours_Å": {"Ru": [2.66, 2.66, 2.67, 2.67, 2.67, 2.67, 2.68, 2.68], "Al": [3.0, 3.0, 3.0, 3.0, 3.01, 3.01]}, "bader_charge_e": 1.43, "largest_move_of_a_film_atom_Å": 0.12, "it_and_its_neighbours_Å": "Zr 0.00 0.00 -4.19; Ru -1.52 -2.18 -4.20; Ru 1.52 2.18 -4.20; Ru 2.57 -0.73 -4.20; Ru -2.57 0.73 -4.20; Ru 0.52 -1.45 -6.38; Ru -0.52 1.45 -6.38; Ru -0.51 1.45 -2.00; Ru 0.51 -1.45 -2.00; Al -2.00 -0.71 -2.07; Al 2.00 0.71 -2.07; Al -1.01 2.83 -4.18; Al 1.01 -2.83 -4.18; Al 2.00 0.71 -6.34; Al -2.00 -0.71 -6.34"}}], "run_times": ["rev-vdW-DF2 single points on a crystal at several volumes in VASP, 3 runs (1 to 2 atoms): 289 to 379 s each on 16 vCPUs (AMD EPYC, Intel Xeon).", "RPBE single points on a crystal at several volumes in VASP, 3 runs (1 to 2 atoms): 19 to 52 s each on 16 vCPUs (AMD EPYC, Intel Xeon).", "BEEF-vdW single points on a crystal at several volumes in VASP, 3 runs (1 to 2 atoms): 347 to 378 s each on 16 vCPUs (AMD EPYC, Intel Xeon).", "r²SCAN+rVV10 single points on a crystal at several volumes in VASP, 3 runs (1 to 2 atoms): 96 to 272 s each on 16 vCPUs (AMD EPYC).", "a search with the learned potential PET-MAD, 4 runs (72 atoms): 26 to 57 s each on 16 vCPUs (AMD EPYC, Intel Xeon).", "rev-vdW-DF2 relaxation of a slab in VASP, with the learned potential PET-MAD choosing the steps, 5 runs (72 atoms): 670 to 1,421 s each on 16 vCPUs (AMD EPYC, Intel Xeon).", "rev-vdW-DF2 single point on a slab in VASP, with Bader's charges by critic2, 4 runs (72 atoms): 547 to 726 s each on 16 vCPUs (AMD EPYC, Intel Xeon).", "RPBE, BEEF-vdW and r²SCAN+rVV10 single points on a slab in VASP, 4 runs (72 atoms): 2,503 to 4,849 s each on 16 vCPUs (AMD EPYC, Intel Xeon).", "rev-vdW-DF2 test for spin in VASP, 4 runs (72 atoms): 2,395 to 2,780 s each on 16 vCPUs (AMD EPYC, Intel Xeon)."]}